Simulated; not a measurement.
{"formula": "ScAu4In", "space_group": "C2/m", "property": "relaxed structure and formation energy", "method": {"name": "r²SCAN", "program": "dft", "known_error": "On alloys and other crystals with few anions or none in our tests, it missed measured formation enthalpies by 0.05 eV per atom and volumes by 1.5% on average. Its competing phases and elements may have used one too. Put on one zero, their energies agreed within 0.13 meV per atom in nine of ten, but about one magnetic run in fifty ended in another state."}, "notes": ["A learned potential took the relaxation's first steps, and DFT finished it. No distortion of lower symmetry was looked for, except any that an order of spins or orbitals brings, so the crystal may be unstable against one.", "The values with spin–orbit coupling rest on a further run, with no atom moved. All the others leave it out.", "The hull is built from a list of measured and predicted phases of these elements, in the same method. Most of those were relaxed by a learned potential and then loosely by DFT, which in a few left the potential's cell as it was.", "In our tests the cohesive energies of 22 transition metals missed by 0.4 eV per atom on average, and a compound carries its elements' errors in proportion.", "The states at the Fermi level are averaged over about 0.1 eV.", "A label such as Au1 counts that element's sites, in the structure's order.", "The formation energy is relative to hcp Sc (ferromagnetic in r²SCAN, unlike the real metal; the moments lower it by about 40 meV per atom), fcc Au and tetragonal In.", "Our list of phases has no other structure of this formula, so none was compared."], "structure": {"cell": {"a": 9.283, "b": 3.714, "c": 6.963, "beta": 110.75}, "sites": [["Sc", "2a", 0, 0, 0], ["Au", "4i", 0.3351, 0, 0.6769], ["Au", "4i", 0.3354, 0, 0.1576], ["In", "2c", 0, 0, 0.5]], "relaxed_in": "r²SCAN", "before_relaxation": {"source": "a calculated one from the Alexandria database", "space_group": "C2/m", "cell": {"a": 9.442, "b": 3.681, "c": 7.115, "beta": 111.09}, "sites": [["Sc", "2a", 0, 0, 0], ["Au", "4i", 0.3355, 0, 0.6779], ["Au", "4i", 0.3358, 0, 0.1575], ["In", "2c", 0, 0, 0.5]]}}, "values": {"formation_energy_eV_per_atom": -0.536, "energy_above_hull_meV_per_atom": 19, "cohesive_energy_eV_per_atom": 3.89, "band_gap_eV": 0.0, "states_at_fermi_level_per_eV_per_atom": 0.32, "unenhanced_sommerfeld_coefficient_mJ_per_K2_per_mol_of_atoms": 0.76, "density_g_per_cm3": 14.02, "volume_Å3_per_atom": 18.7, "magnetic_order": "none", "formation_energy_with_spin_orbit_eV_per_atom": -0.545, "band_gap_with_spin_orbit_eV": 0.0, "states_at_fermi_level_with_spin_orbit_per_eV_per_atom": 0.33, "dimensions_of_bonding": 3, "is_polar": false, "nearest_neighbours_Å": {"Au–Au": 2.86, "Sc–Au": 2.86, "Au–In": 2.91}, "neighbours": {"Sc": "10 Au (4 at 2.86, 4 at 2.90 and 2 at 2.91 Å)", "Au1": "6 Au at 2.86 to 3.35 Å, 2 Sc at 2.90 Å and 3 In (1 at 2.91 and 2 at 2.94 Å)", "Au2": "3 Sc (2 at 2.86 and 1 at 2.91 Å), 6 Au (5 at 2.86 to 2.93 and 1 at 3.35 Å) and 2 In at 2.98 Å", "In": "10 Au (2 at 2.91, 4 at 2.94 and 4 at 2.98 Å)"}, "shortest_distances_of_other_pairs_Å": {"Sc–In": 3.48, "Sc–Sc": 3.71, "In–In": 3.71}, "lowest_mixture_of_other_formulas": [{"formula": "ScAu4", "space_group": "I4/m", "share_of_atoms": 0.417, "formation_energy_eV_per_atom": -0.582, "structure_is_from": "the Materials Project"}, {"formula": "AuIn", "space_group": "Cmcm", "share_of_atoms": 0.333, "formation_energy_eV_per_atom": -0.28, "structure_is_from": "our own calculations"}, {"formula": "ScAu2", "space_group": "I4/mmm", "share_of_atoms": 0.25, "formation_energy_eV_per_atom": -0.874, "structure_is_from": "the Materials Project"}], "energy_above_that_mixture_meV_per_atom": 19}, "notes_on_the_results": {"notes": ["The relaxed crystal is itself among the listed phases, one from Alexandria.", "No lower state came from starting with parallel or opposed spins."]}, "run_times": {"relaxation_and_ground_state": ["The learned potential PET-MAD, first guess at the structure, which DFT may not use (6 atoms): 9 s on 4 vCPUs (Intel Xeon).", "r²SCAN single point, 5 runs (6 atoms): from 10 s (100 k-points, spin-polarised) to 11 s (288 k-points, spin-polarised, light settings) on 4 vCPUs (AMD EPYC), summing to 54 s.", "r²SCAN single point, 5 runs: from 9 s to 17 s (both of those: 12 atoms, 144 k-points, spin-polarised, light settings) on 16 vCPUs (AMD EPYC), summing to 64 s.", "r²SCAN relaxation, 2 runs (6 atoms): 16 s (400 k-points, 6 steps) and 19 s (945 k-points, 5 steps) on 16 vCPUs (AMD EPYC).", "r²SCAN single point with band energies (6 atoms, 480 k-points, bands at 539 k-points): 13 s on 16 vCPUs (AMD EPYC).", "r²SCAN single point with density of states (6 atoms, 192 k-points, 1,536-point k-mesh for the density of states): 10 s on 16 vCPUs (AMD EPYC).", "r²SCAN+SOC single point with density of states (6 atoms, 192 k-points, 1,536-point k-mesh for the density of states): 29 s on 16 vCPUs (AMD EPYC).", "Together these used 44 vCPU-minutes."]}}